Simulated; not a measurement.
{"formula": "YSi3N5", "space_group": "P2_12_12_1", "property": "point defect", "of": {"defect": "Mg on Y's site"}, "method": {"name": "r²SCAN supercell at one k-point, searched from several starting structures in PBEsol, corrected for its size, and set against HSE06's band edges", "program": "VASP 6.6.1, with our DFT code for the band edges and the permittivity, and pydefect 0.10.1 for the correction", "known_error": "Twenty-four acceptors' levels were 0.26 eV from measured ones on average, and mostly too deep, and localised holes were up to 0.8 eV too deep; formation energies were 0.5 eV off for Schottky and Frenkel pairs, nearly all in halides, and a like calculation of neutral oxygen vacancies was 0.8 eV off."}, "notes": ["Charges from +1 to −1 were calculated, in a supercell of 72 atoms whose images lie 9.1 Å apart. There, at one mean-value k-point, away from Γ, VASP relaxed ten defect structures with PBEsol, and then, with r²SCAN, the best at each charge that the defect held. A relaxation stops, often at its first step in the second functional, once it is predicted to gain under 4 meV more in the first or 8 meV in the second, and that gain is counted. One that runs out of steps may have up to 50 meV left. The size correction (after Kumagai and Oba) uses a static permittivity of 12.4 to 17.3 by axis.", "The remaining notes are on the crystal's structure and ground state.", "The gap in r²SCAN is typically 20 to 30% too narrow, by our tests."], "caution": "Some of these results are doubtful; see the notes after them.", "structure": {"cell": {"a": 4.715, "b": 7.74, "c": 11.158}, "sites": [["Y", "4a", 0.0034, 0.0536, 0.3201], ["Si", "4a", 0.0039, 0.7914, 0.5824], ["Si", "4a", 0.0318, 0.6626, 0.8354], ["Si", "4a", 0.0412, 0.9634, 0.0399], ["N", "4a", 0.0782, 0.8431, 0.9163], ["N", "4a", 0.1812, 0.8819, 0.1693], ["N", "4a", 0.183, 0.7045, 0.6994], ["N", "4a", 0.2048, 0.4782, 0.9002], ["N", "4a", 0.2275, 0.1452, 0.9839]], "relaxed_in": "r²SCAN", "starting_structure": "a guess, made by putting other elements into another crystal's structure, and relaxing or resizing it with learned potentials"}, "values": {"host_band_gap_eV": 5.14, "stable_charges": [0, -1], "further_charges_may_be_stable": true, "transition_levels": [{"charges": "0/-1", "above_valence_band_eV": 1.27, "below_conduction_band_eV": 3.87, "kind": "hole localised at the defect"}], "formation_energy_with_fermi_level_at_valence_band_top_eV": {"0": 2.82, "-1": 4.1}, "formation_energy_with_fermi_level_in_mid_gap_eV": 1.52, "growth_for_these_energies": {"favours_the_defect": "most", "chemical_potentials_from_elements_at_0_K_eV": {"Mg": -1.8, "Y": -3.21}, "in_equilibrium_with": ["the phases into which the crystal would decompose, in its place", "N₂ gas at 1000 K and 1 bar", "solid Si₃N₄ from the Materials Project", "solid Y₃Si₆N₁₁ from the Materials Project", "solid MgSiN₂ from the Materials Project"]}, "unpaired_electrons": {"0": 1, "-1": 0}, "capture_of_a_carrier": {"charge_before": 0, "captures": "electron", "zero_phonon_line_eV": 3.87, "relaxation_energy_eV": 0.83, "mean_phonon_energy_meV": 82, "huang_rhys_factor": 10.0, "classical_barrier_to_nonradiative_capture_eV": 2.81, "emission_peak_if_radiative_eV": 3.05, "emission_width_at_300_K_eV": 0.64}}, "ground_state": {"method": "r²SCAN", "program": "our DFT code", "energy_above_hull_meV_per_atom": 31, "magnetic_order": "none"}, "notes_on_the_results": {"notes": ["Aligned by the mean electrostatic potential, HSE06's valence-band top lies 0.61 eV below r²SCAN's, and its conduction-band bottom 0.21 eV above r²SCAN's, whose gap is 4.33 eV with the supercell's settings. Unless it is said below, a deep level stays put while those edges move, so its depth changes by that edge's shift.", "At the level (0/−1) the hole is localised on a single N (one with 2 Si and 1 Y neighbours). Its energy is taken from the orbital that it empties, in the distorted cell with that orbital filled, since r²SCAN would spread it out, and moves with the valence-band top from r²SCAN to HSE06. It isn't known whether the defect can turn positive, since no starting structure put a second hole into the first one's distortion.", "At a charge of −1, it has 4 N at 2.04 to 2.32 Å, where Y had 6 N at 2.30 to 2.74 Å (of which 2 N are now 3.24 to 3.42 Å away), and lies 0.7 Å off the site. At a charge of 0 the defect has the localised hole. 66% of its orbital is on one N, with 7% on another N nearby. The first N's 2 bonds to Si, of 1.68 Å, lengthen by 0.06 Å, and its bond to Y, of 2.42 Å, lengthens by 0.12 Å.", "These energies put the crystal 31 meV per atom above its competing phases of other formulas, so it is taken as level with them, which narrows the chemical potentials' range or fixes them.", "At a charge of 0 the defect can capture an electron from the conduction-band bottom, which frees 3.87 eV. The atoms then move, by 2.0 amu^½ Å in mass-weighted distance, and give 0.83 eV to phonons, so the emission peaks at 3.05 eV. Of that relaxation, 0.26 eV is the correction for the cell's size, mostly for the ions' polarisation beyond it. The motion and its forces are only those within the cell. By the forces that set off that motion, the phonons' mean energy is 82 meV, and so the Huang–Rhys factor is 10. That makes the band 0.61 eV wide at half its height in the cold, and 0.64 eV at 300 K. The two states' parabolas cross 2.8 eV up, which is the classical barrier to capture without light. Any error in HSE06's gap passes into these energies. Stiff modes rule the phonons' mean energy, so the Huang–Rhys factor is a lower bound. The electron is taken from its band's edge, though by this method it first traps itself in this crystal, by 0.51 eV, which would lower the zero-phonon line by as much. In our tests in GaN, this method's emission peaks were 0.15 to 0.9 eV too low.", "By this method a hole also traps itself in the perfect crystal, by 0.58 eV, so no more than the rest of its depth binds it to the defect.", "With the Fermi level at the valence-band top, the formation energy is 4.18 eV at a charge of +1. By these runs that charge is never stable, and in a larger cell the defect may not keep it.", "N₂ is taken as no richer than at 1000 K and 1 bar, and all else is at 0 K. With the Fermi level less than 1.05 eV below the conduction-band bottom its energy is below zero, so it would form until it had pushed the Fermi level back.", "Only the nearest neighbours are listed, so longer bonds may be left out. HSE06 often makes so wide a gap too narrow, by a few tenths of an eV or, in the widest, by over 2 eV, so levels may lie further from one edge or both than is given, and one just inside the true gap may be missed. The edges' error also passes into the formation energies of charged states, and of those with a shallow or localised carrier."]}, "run_times": {"this_property": ["Our DFT code, r²SCAN single point (36 atoms, 30 k-points): 22 s on 4 vCPUs (AMD EPYC).", "Our DFT code, HSE06 single point with band energies (36 atoms, 18 k-points, bands at 6 k-points): 3.4 min on 16 vCPUs (AMD EPYC).", "Our DFT code, r²SCAN single point with band energies (36 atoms, 72 k-points, bands at 4 k-points): 16 s on 16 vCPUs (AMD EPYC).", "Our DFT code, r²SCAN DFPT Γ-point phonons, permittivity and Born charges with their ground state (36 atoms, 30 k-points, further k-points of its own for the field's response): 2.4 min on 16 vCPUs (AMD EPYC).", "pydefect, finite-size charge corrections, 16 runs: 2 to 3 s each on 4 vCPUs, summing to 35 s.", "Its runs, timed or not, include those on the perfect crystal, and any on an element, but not those behind its hull of competing phases."]}}